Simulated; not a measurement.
{"formula": "MnNiRh3", "space_group": "Pnma", "property": "Bader charges", "method": {"name": "r²SCAN, with Bader's analysis of the density", "program": "our DFT code", "known_error": "In our tests on over 100 crystals, our DFT code's and VASP's mean charges of an element differed by 0.01 e in the median, and by about 0.3 e at most, in perchlorates, where our DFT code's match a calculation with all the electrons."}, "notes": ["A Bader charge is not an oxidation state: in a salt it's usually smaller, and in an alloy it also counts how the atoms share the space.", "Our own script averages the atoms' charges, and gives any maximum of the density on a bond between two like atoms of a non-metal or metalloid to those atoms.", "Electrons between the atoms, as in an electride, count as an atom's unless the density has a maximum there.", "The remaining notes are on the crystal's structure and ground state.", "r²SCAN can give a metal moments that are too large, or that the real one lacks, and can choose the wrong order."], "structure": {"cell": {"a": 5.28, "b": 3.771, "c": 13.172}, "sites": [["Mn", "4c", 0.107, 0.25, 0.1496], ["Ni", "4c", 0.132, 0.25, 0.5489], ["Rh", "4c", 0.1035, 0.25, 0.3549], ["Rh", "4c", 0.1373, 0.25, 0.9523], ["Rh", "4c", 0.1496, 0.25, 0.7476]], "relaxed_in": "r²SCAN", "starting_structure": "a calculated one from the Alexandria database"}, "values": {"mean_charges_e": {"Mn": 0.88, "Ni": 0.13, "Rh": -0.34}, "mean_basin_volumes_Å3": {"Mn": 9.8, "Ni": 10.8, "Rh": 15.0}}, "ground_state": {"method": "r²SCAN", "program": "our DFT code", "energy_above_hull_meV_per_atom": 43, "magnetic_order": "antiferromagnetic"}, "run_times": {"this_property": ["Our DFT code, r²SCAN single point with Bader charges (20 atoms, 360 k-points, spin-polarised): 5.9 min on 16 vCPUs (Intel Xeon)."]}}